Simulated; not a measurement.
{"material": "amorphous SiO₂/largely crystalline HfO₂ with an oxide layer of In, at 10.9×10¹⁴ cations/cm²", "family": "thinner and thicker dipole layers between amorphous silica and largely crystalline hafnia", "design": {"dopant": "In", "codopant": null, "share": 50, "cations": 12}, "added_cations_1e14_per_cm2": {"In": 10.88}, "method": "Learned potentials made this structure. NEP89 quenched the two films, and PET-MAD relaxed them, and then, with every mass set to 25 u, melted the middle of the stack at 5000 K, held it at 3200 K for 4.5 ps, cooled it to 1400 K in 9 ps and then to 100 K, and relaxed it. r²SCAN at 500 eV (PAW, Γ point, dipole correction) then relaxed it for up to 12 steps, towards 0.12 eV/Å. Atoms tagged 0 stayed where the potentials put them, and those tagged 2 moved as one body. The undoped stacks' and crystalline oxides' values were calculated beforehand in the DFT code, with the same PAW files. A threshold shift is the vacuum step of a blank, which is the same stack with a layer of HfO₂, less this stack's. The blank's layer has as many cations as this one. What HSE06 adds to the blank is taken from a blank with eight. No cell was tested for whether bonds still join the silica to the hafnia.", "check_against_measurements": "At this dose the method failed its check. With La, Al and Y, mean shifts from the blank were 0.37 V off, where predicting no shift gives 0.29, though the three came out in the measured order. From the stack with no layer, which wasn't the check's zero, they were 0.20 V off. The measured values were interpolated or scaled from other doses, and the other elements and quantities are unchecked at this one. No measured shift was compared for In.", "limits": "There is no silicon channel, gate metal or fixed charge, and the layer was put at the interface by hand. The potentials have no explicit long-range electrostatics. PET-MAD's energies favour large dipoles more than r²SCAN's do, so it probably exaggerates differences between layers. The slab's free faces can set its gap. The melt's height is fixed by an assumed volume for each oxide, which the added thickness mostly repeats.", "note": "This is one small glass. Its step scatters from glass to glass by 0.6 to 1.2 V, depending on the layer, so only the mean of many is a prediction. A state's shares are as the DFT code divides it among the atoms, and another division would give other shares.", "zero_of_the_shifts": "The blank only adds HfO₂ to HfO₂, which should shift nothing, yet its vacuum step lies 0.41 ± 0.05 V from that of the stack with no layer, for an unknown cause. So the zero of these shifts is unsure by about that much, and those from the blank were mostly more negative than the measured ones. This layer's mean shift is negative from the blank and positive from the stack with no layer, so the calculation doesn't show which way it moves a threshold.", "threshold_shift_of_all_cells_V": {"mean": -0.212, "standard_error": 0.07, "cells": 126, "mean_from_the_stack_with_no_layer": 0.197}, "r2SCAN": {"vacuum_step_hafnia_less_silica_eV": -1.725, "slab_gap_eV": 2.406, "highest_filled_state_shares": {"O": 0.95, "Si": 0.04, "Hf": 0.0, "In": 0.02}, "lowest_empty_state_shares": {"O": 0.56, "Si": 0.02, "Hf": 0.02, "In": 0.39}, "threshold_shift_V": 1.024, "largest_force_left_eV_per_angstrom": 0.115, "dopants": {"In": {"effective_coordination_number": 4.54, "oxygen_bond_angstrom": 2.114, "share_of_its_oxygens_on_Si": 0.5, "share_of_its_oxygens_on_Hf": 0.34}}, "Si_O_Si_bridges": 40, "oxygens_on_one_Si": 16, "O_O_bonds": 0}, "structure_from_the_learned_potentials": {"cell_angstrom": [10.5, 10.5, 31.0], "elements": "O O O O O O Si Si O Si Si O Si Si O O O Si O O O O O Si O Si O O O O O O Si O O Si Si Si O Si O O O O Si O O O Si O O Si Si Si O Si O O O Si O Si O O O Si O O O Si O O O Hf O Hf O O Hf O O O O O Hf Hf O O O O O O Hf O Hf O O O O Hf O O O O O O Hf Hf Hf Hf O O Hf O O O Hf Hf O O O Hf O O O Hf Hf Hf O Hf O O O Hf Hf O O Hf O O O O O Hf O O O O O O O In In O In O In In In In In O In O In O In O O O O O O In", "tags": "010010110101110000001111100001100101110110010101000011100010001111111111211221122212122212112112111122211112121122222122212122222121121112112111111111111111111111111111111111", "positions_angstrom": [[6.141, 8.973, 7.778], [0.194, 3.837, 13.013], [9.391, 1.949, 9.538], [10.166, 5.298, 6.732], [1.256, 7.871, 10.326], [6.963, 2.756, 8.891], [8.318, 3.226, 9.709], [4.751, 9.534, 17.157], [1.742, 6.793, 5.96], [4.576, 8.797, 10.929], [8.683, 5.002, 7.338], [8.947, 0.252, 11.614], [9.754, 3.577, 14.311], [3.533, 0.921, 15.267], [5.403, 3.307, 6.933], [3.148, 7.397, 8.137], [1.824, 9.548, 8.461], [3.17, 6.574, 6.732], [3.683, 3.306, 8.911], [4.172, 9.455, 9.528], [3.917, 9.897, 11.965], [8.793, 2.34, 14.025], [8.429, 8.225, 12.356], [3.458, 3.474, 10.549], [4.322, 7.167, 10.722], [0.199, 6.823, 6.483], [8.494, 9.266, 7.054], [4.538, 7.1, 6.004], [6.724, 8.22, 5.483], [3.545, 2.039, 11.297], [4.607, 4.531, 11.108], [7.877, 6.436, 7.117], [0.592, 8.653, 9.048], [2.046, 4.127, 11.081], [10.077, 9.801, 9.532], [9.037, 0.424, 9.991], [1.294, 7.698, 11.958], [8.352, 10.468, 15.237], [7.638, 0.006, 9.293], [6.976, 7.61, 12.005], [0.977, 1.084, 17.468], [3.407, 5.007, 6.984], [8.854, 4.558, 8.912], [0.682, 6.201, 12.173], [5.357, 8.448, 6.421], [5.989, 3.653, 13.818], [4.016, 9.436, 6.763], [5.931, 1.14, 11.842], [8.147, 7.855, 6.272], [7.968, 3.675, 6.653], [6.979, 1.038, 6.945], [7.304, 10.127, 7.766], [4.402, 0.94, 12.168], [5.264, 5.855, 10.391], [6.909, 10.395, 14.487], [4.506, 4.257, 7.9], [0.11, 7.644, 7.884], [5.345, 5.358, 8.813], [8.514, 1.04, 16.404], [3.329, 9.028, 8.212], [9.567, 7.525, 5.504], [6.842, 2.643, 7.281], [8.01, 3.505, 11.233], [0.145, 3.546, 15.658], [2.639, 7.736, 12.871], [9.407, 9.539, 12.63], [6.724, 6.298, 11.041], [2.921, 4.604, 17.895], [6.137, 8.821, 11.368], [1.378, 4.77, 12.436], [0.37, 8.933, 12.432], [4.067, 1.366, 13.752], [10.288, 3.544, 25.515], [3.294, 9.263, 20.186], [1.516, 10.422, 20.001], [10.286, 10.234, 23.99], [5.036, 9.116, 23.702], [6.701, 5.237, 21.744], [5.032, 6.653, 21.342], [5.035, 6.394, 23.503], [5.037, 3.865, 23.693], [6.784, 3.545, 25.512], [1.608, 2.785, 19.842], [8.536, 9.12, 23.697], [5.03, 1.471, 21.396], [6.786, 4.983, 23.983], [10.288, 6.35, 25.455], [10.284, 1.101, 25.467], [10.225, 3.435, 18.174], [1.535, 9.115, 23.698], [10.301, 5.247, 21.882], [3.318, 5.24, 21.721], [1.535, 7.642, 25.087], [3.272, 0.018, 21.869], [3.274, 3.975, 20.086], [8.537, 3.87, 23.701], [6.965, 4.186, 17.885], [1.882, 7.515, 16.343], [8.39, 8.898, 15.878], [6.637, 9.25, 20.019], [5.044, 1.144, 23.506], [8.536, 6.397, 23.5], [3.283, 8.79, 25.517], [6.865, 10.466, 21.758], [3.238, 7.776, 21.644], [1.617, 7.88, 19.643], [6.829, 3.93, 20.034], [1.536, 2.396, 25.092], [8.478, 6.623, 21.351], [5.035, 7.644, 25.09], [4.573, 5.51, 15.432], [10.294, 9.179, 18.016], [10.288, 4.981, 23.984], [3.286, 6.348, 25.459], [1.54, 6.392, 23.501], [10.284, 8.792, 25.514], [3.286, 10.229, 23.989], [10.331, 9.226, 20.084], [6.785, 6.351, 25.458], [6.786, 8.793, 25.515], [8.537, 1.149, 23.506], [1.568, 1.387, 21.407], [1.538, 3.862, 23.697], [6.78, 7.783, 21.548], [3.287, 3.542, 25.514], [3.287, 4.98, 23.984], [8.535, 7.647, 25.085], [5.038, 2.397, 25.088], [3.288, 1.1, 25.458], [8.512, 1.321, 21.398], [1.532, 1.142, 23.509], [4.986, 0.075, 19.978], [5.066, 5.419, 19.604], [6.786, 10.235, 23.991], [10.258, 3.92, 20.212], [10.222, 10.462, 21.833], [1.39, 5.301, 19.884], [8.536, 2.396, 25.092], [6.804, 2.524, 21.587], [5.002, 2.899, 19.816], [6.79, 1.102, 25.466], [4.977, 8.051, 19.863], [3.139, 2.468, 15.741], [1.513, 6.645, 21.406], [8.658, 0.063, 19.722], [8.571, 5.189, 19.955], [9.971, 6.186, 17.53], [8.496, 2.629, 19.759], [10.276, 2.48, 21.618], [2.377, 10.34, 15.19], [8.377, 7.996, 19.619], [1.508, 6.354, 18.004], [6.737, 5.384, 14.59], [10.247, 7.739, 21.466], [5.31, 5.467, 17.462], [2.534, 4.962, 13.609], [6.488, 8.456, 15.146], [8.893, 4.517, 16.971], [1.594, 3.01, 17.11], [8.692, 7.785, 17.531], [1.526, 9.622, 16.915], [6.369, 7.143, 13.487], [9.512, 1.28, 18.114], [4.612, 8.338, 15.979], [4.004, 3.707, 14.286], [4.695, 0.442, 16.313], [3.11, 7.05, 14.74], [6.961, 6.58, 16.441], [6.191, 9.328, 17.891], [8.725, 4.842, 14.823], [9.488, 10.223, 14.085], [3.388, 9.436, 18.056], [3.29, 2.544, 21.637], [7.28, 2.303, 12.71]]}, "structure_after_r2SCAN": {"cell_angstrom": [10.5, 10.5, 31.0], "elements": "O O O O O O Si Si O Si Si O Si Si O O O Si O O O O O Si O Si O O O O O O Si O O Si Si Si O Si O O O O Si O O O Si O O Si Si Si O Si O O O Si O Si O O O Si O O O Si O O O Hf O Hf O O Hf O O O O O Hf Hf O O O O O O Hf O Hf O O O O Hf O O O O O O Hf Hf Hf Hf O O Hf O O O Hf Hf O O O Hf O O O Hf Hf Hf O Hf O O O Hf Hf O O Hf O O O O O Hf O O O O O O O In In O In O In In In In In O In O In O In O O O O O O In", "tags": "010010110101110000001111100001100101110110010101000011100010001111111111211221122212122212112112111122211112121122222122212122222121121112112111111111111111111111111111111111", "positions_angstrom": [[6.141, 8.973, 7.778], [-0.031, 3.731, 12.769], [9.391, 1.949, 9.538], [10.166, 5.298, 6.732], [1.224, 7.822, 10.294], [6.963, 2.756, 8.891], [8.308, 3.226, 9.71], [4.313, 9.198, 16.943], [1.742, 6.793, 5.96], [4.512, 8.739, 10.91], [8.683, 5.002, 7.338], [8.896, 0.192, 11.602], [9.527, 3.429, 14.06], [3.215, 0.651, 15.087], [5.403, 3.307, 6.933], [3.148, 7.397, 8.137], [1.824, 9.548, 8.461], [3.17, 6.574, 6.732], [3.683, 3.306, 8.911], [4.172, 9.455, 9.528], [3.754, 9.794, 11.917], [8.64, 2.128, 13.805], [8.371, 8.131, 12.269], [3.353, 3.467, 10.513], [4.264, 7.122, 10.696], [0.199, 6.823, 6.483], [8.494, 9.266, 7.054], [4.538, 7.1, 6.004], [6.724, 8.22, 5.483], [3.33, 2.031, 11.283], [4.501, 4.511, 11.101], [7.877, 6.436, 7.117], [0.592, 8.653, 9.048], [1.918, 4.138, 10.936], [10.077, 9.801, 9.532], [9.036, 0.42, 9.986], [1.194, 7.614, 11.909], [8.037, 10.35, 15.04], [7.638, 0.006, 9.293], [6.914, 7.545, 11.928], [0.504, 0.702, 17.138], [3.407, 5.007, 6.984], [8.854, 4.558, 8.912], [0.517, 6.142, 12.116], [5.357, 8.448, 6.421], [5.717, 3.462, 13.667], [4.016, 9.436, 6.763], [5.699, 1.073, 11.632], [8.147, 7.855, 6.272], [7.968, 3.675, 6.653], [6.979, 1.038, 6.945], [7.304, 10.127, 7.766], [4.195, 0.859, 12.05], [5.2, 5.81, 10.379], [6.68, 10.299, 14.143], [4.506, 4.257, 7.9], [0.11, 7.644, 7.884], [5.345, 5.358, 8.813], [8.058, 0.973, 16.175], [3.329, 9.028, 8.212], [9.567, 7.525, 5.504], [6.842, 2.643, 7.281], [7.923, 3.463, 11.225], [-0.074, 3.428, 15.397], [2.552, 7.576, 12.778], [9.326, 9.446, 12.585], [6.678, 6.236, 10.975], [2.418, 4.21, 17.67], [6.069, 8.781, 11.354], [1.182, 4.68, 12.297], [0.301, 8.864, 12.409], [3.86, 1.195, 13.648], [9.796, 3.076, 25.212], [2.815, 8.822, 19.904], [1.04, 10.004, 19.701], [9.794, 9.766, 23.686], [4.545, 8.648, 23.399], [6.217, 4.778, 21.449], [4.55, 6.21, 21.057], [4.544, 5.926, 23.2], [4.545, 3.396, 23.39], [6.293, 3.076, 25.209], [1.13, 2.348, 19.54], [8.044, 8.651, 23.394], [4.544, 1.039, 21.102], [6.294, 4.514, 23.68], [9.797, 5.882, 25.152], [9.792, 0.632, 25.163], [9.76, 3.036, 17.894], [1.044, 8.646, 23.395], [9.813, 4.797, 21.592], [2.842, 4.79, 21.4], [1.044, 7.174, 24.784], [2.783, -0.427, 21.573], [2.801, 3.543, 19.758], [8.046, 3.401, 23.398], [6.55, 3.827, 17.599], [1.48, 7.173, 16.107], [7.927, 8.824, 15.759], [6.168, 8.801, 19.754], [4.552, 0.675, 23.202], [8.045, 5.928, 23.197], [2.792, 8.322, 25.214], [6.395, 10.012, 21.467], [2.765, 7.334, 21.362], [1.157, 7.455, 19.364], [6.361, 3.484, 19.745], [1.045, 1.927, 24.788], [8.006, 6.181, 21.058], [4.544, 7.175, 24.786], [4.289, 5.241, 15.306], [9.872, 8.802, 17.731], [9.797, 4.512, 23.68], [2.795, 5.879, 25.156], [1.049, 5.923, 23.198], [9.793, 8.323, 25.211], [2.794, 9.76, 23.686], [9.866, 8.788, 19.798], [6.294, 5.882, 25.155], [6.295, 8.324, 25.212], [8.046, 0.681, 23.203], [1.094, 0.951, 21.111], [1.046, 3.394, 23.394], [6.294, 7.327, 21.259], [2.796, 3.073, 25.211], [2.796, 4.512, 23.681], [8.044, 7.178, 24.782], [4.546, 1.928, 24.785], [2.797, 0.631, 25.155], [8.034, 0.876, 21.11], [1.041, 0.674, 23.205], [4.509, -0.368, 19.704], [4.632, 4.999, 19.31], [6.295, 9.766, 23.687], [9.786, 3.491, 19.932], [9.735, 10.0, 21.535], [0.881, 4.879, 19.603], [8.045, 1.928, 24.789], [6.324, 2.073, 21.293], [4.53, 2.467, 19.52], [6.299, 0.634, 25.163], [4.494, 7.599, 19.557], [2.806, 2.167, 15.608], [1.037, 6.202, 21.119], [8.2, -0.366, 19.427], [8.099, 4.762, 19.664], [9.526, 5.83, 17.251], [8.025, 2.201, 19.484], [9.8, 2.03, 21.323], [2.069, 10.072, 14.945], [7.914, 7.573, 19.338], [1.044, 5.941, 17.712], [6.448, 5.226, 14.367], [9.774, 7.29, 21.168], [5.053, 5.263, 17.262], [2.31, 4.761, 13.507], [6.092, 8.427, 14.922], [8.474, 4.138, 16.706], [1.156, 2.627, 16.869], [8.277, 7.447, 17.228], [1.084, 9.273, 16.586], [6.243, 7.044, 13.363], [9.079, 0.886, 17.885], [4.234, 8.062, 15.707], [3.739, 3.44, 14.219], [4.367, 0.118, 16.123], [2.809, 6.728, 14.6], [6.638, 6.359, 16.229], [5.744, 8.938, 17.659], [8.422, 4.617, 14.575], [9.327, 10.034, 14.086], [2.929, 9.077, 17.781], [2.807, 2.103, 21.33], [7.063, 2.156, 12.566]]}, "run_times": ["melt and quench of 2 cells with the learned potential PET-MAD, 64 runs (174 atoms): 3,226 to 5,689 s each on 4 vCPUs (AMD EPYC, Intel Xeon).", "r²SCAN relaxation, 127 runs (174 atoms): 132 to 1,174 s each on 16 vCPUs (AMD EPYC, Intel Xeon).", "HSE06 single point, 4 runs (174 atoms): 539 to 1,012 s each on 16 vCPUs (AMD EPYC, Intel Xeon)."]}